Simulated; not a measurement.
{"formula": "Pa2NiBi4", "space_group": "P-4m2", "property": "relaxed structure and formation energy", "method": {"name": "r²SCAN+rVV10", "program": "dft", "known_error": "On compounds of Pa to Cm in our tests, with or without rVV10, it missed over 50 measured formation enthalpies by 0.07 to 0.08 eV per atom and 147 volumes by 2.2% on average. Its competing phases and elements may have used any of our builds. Put on one zero, their energies agreed within 0.13 meV per atom in nine of ten, but about one magnetic run in fifty ended in another state."}, "notes": ["A learned potential took the relaxation's first steps, and DFT finished it. No distortion of lower symmetry was looked for, except any that an order of spins or orbitals brings, so the crystal may be unstable against one.", "The values with spin–orbit coupling rest on a further run, with no atom moved and the spins started along c. All the others leave it out. With Pa to Cm we haven't tested the coupling's effect on the formation energy against measurement, and it can differ much between functionals and between programs.", "The hull is built from a list of measured and predicted phases of these elements, in the same method. Most of those were relaxed by a learned potential and then loosely by DFT, which in a few left the potential's cell as it was.", "In our tests the cohesive energies of 22 transition metals missed by 0.4 eV per atom on average, and a compound carries its elements' errors in proportion.", "In our tests the cohesive energies of Th to Cm missed by up to 1 eV per atom.", "Without spin–orbit coupling, which lowers free atoms of Tl, Pb, Bi and Po, the cohesive energy is too high.", "The states at the Fermi level are averaged over about 0.1 eV.", "A label such as Bi1 counts that element's sites, in the structure's order.", "Our list of phases has no other structure of this formula, so none was compared.", "Few compounds of Pa have been made, so a missing competing phase is likelier than usual.", "A partly filled 5f shell has several states in r²SCAN, and a calculation can end in one that is up to 0.1 eV per atom above the lowest, with another gap and another ranking of the magnetic orders. In our tests, r²SCAN's volumes for metals with moments on uranium, plutonium or americium ran from 6% too small to 15% too large.", "Protactinium has no stable isotope, so this crystal is radioactive.", "DFT can miss strong correlation in the 5f bands of protactinium, so the real states at the Fermi level may be quite different.", "r²SCAN+rVV10 can give a metal moments that are too large, or that the real one lacks, and can choose the wrong order."], "caution": "Some of these results are doubtful; see the notes after them.", "values": {"formation_energy_eV_per_atom": -0.344, "energy_above_hull_meV_per_atom": 0, "cohesive_energy_eV_per_atom": 4.46, "band_gap_eV": 0.0, "states_at_fermi_level_per_eV_per_atom": 0.95, "unenhanced_sommerfeld_coefficient_mJ_per_K2_per_mol_of_atoms": 2.23, "density_g_per_cm3": 12.23, "volume_Å3_per_atom": 26.32, "magnetic_order": "antiferromagnetic", "kind_of_order_is_decided_in_this_method": true, "net_moment_μB_per_formula_unit": 0.0, "formation_energy_with_spin_orbit_eV_per_atom": -0.34, "band_gap_with_spin_orbit_eV": 0.0, "states_at_fermi_level_with_spin_orbit_per_eV_per_atom": 1.35, "dimensions_of_bonding": 3, "is_polar": false, "nearest_neighbours_Å": {"Ni–Bi": 2.63, "Pa–Ni": 3.02, "Bi–Bi": 3.18}, "neighbours": {"Pa": "2 Ni at 3.02 Å and 9 Bi (4 at 3.25, 1 at 3.37 and 4 at 3.39 Å)", "Ni": "4 Bi at 2.63 Å and 4 Pa at 3.02 Å", "Bi1": "4 Bi at 3.18 Å and 4 Pa at 3.39 Å", "Bi2": "4 Bi at 3.18 Å and 4 Pa at 3.39 Å", "Bi3": "2 Ni at 2.63 Å (118° apart) and 5 Pa (4 at 3.25 and 1 at 3.37 Å)"}, "lowest_mixture_of_other_formulas": [{"formula": "Pa3Ni3Bi4", "space_group": "I-43d", "share_of_atoms": 0.476, "formation_energy_eV_per_atom": -0.413, "structure_is_from": "Alexandria"}, {"formula": "PaBi2", "space_group": "P4/nmm", "share_of_atoms": 0.429, "formation_energy_eV_per_atom": -0.323, "structure_is_by_analogy": true}, {"formula": "Bi", "share_of_atoms": 0.095}], "energy_above_that_mixture_meV_per_atom": -9}, "structure": {"cell": {"a": 4.504, "c": 9.082}, "sites": [["Pa", "2g", 0, 0.5, 0.2213], ["Ni", "1a", 0, 0, 0], ["Bi", "1c", 0.5, 0.5, 0.5], ["Bi", "1d", 0, 0, 0.5], ["Bi", "2g", 0, 0.5, 0.8502]], "relaxed_in": "r²SCAN+rVV10", "before_relaxation": {"source": "a guess, made by putting other elements into another crystal's structure, and relaxing or resizing it with learned potentials", "space_group": "P-4m2", "cell": {"a": 4.514, "c": 9.139}, "sites": [["Pa", "2g", 0, 0.5, 0.2184], ["Ni", "1a", 0, 0, 0], ["Bi", "1c", 0.5, 0.5, 0.5], ["Bi", "1d", 0, 0, 0.5], ["Bi", "2g", 0, 0.5, 0.8488]]}}, "notes_on_the_results": {"notes": ["The formation energy is relative to tetragonal Pa, ferromagnetic fcc Ni and rhombohedral Bi.", "The relaxed crystal is itself among the listed phases, one built by analogy with a form of U₂NiSb₄.", "The moments on protactinium are the spins alone, without the orbital moment, which opposes the spin and is usually as large or larger. The real moments on protactinium, and their order, may be quite different, and in many such metals they vanish.", "Spin–orbit coupling's change in the states at the Fermi level is so large that it may come from a sharp peak in the density of states, and is then unreliable.", "Spin–orbit coupling takes its largest spin moment from 0.82 to 0.39 μB."]}, "run_times": {"relaxation_and_ground_state": ["The learned potential PET-OMat, first guess at the structure, which DFT may not use (7 atoms): 9 s on 4 vCPUs (Intel Xeon).", "r²SCAN+rVV10 single point, 5 runs (7 atoms): from 13 s (192 k-points, light settings) to 41 s (192 k-points, spin-polarised, light settings) on 4 vCPUs (Intel Xeon), summing to 2.5 min.", "r²SCAN+rVV10 single point, 9 runs (spin-polarised): from 16 s (14 atoms, 98 k-points, light settings) to 1.9 min (28 atoms, 128 k-points) on 16 vCPUs (Intel Xeon), summing to 7.2 min.", "r²SCAN+rVV10 relaxation, 5 runs (spin-polarised): from 15 s (7 atoms, 192 k-points, 5 steps) to 6.6 min (28 atoms, 54 k-points, 9 steps) on 16 vCPUs, summing to 12 min.", "r²SCAN+rVV10 single point with band energies (7 atoms, 512 k-points, bands at 219 k-points, spin-polarised): 56 s on 16 vCPUs (Intel Xeon).", "r²SCAN+rVV10 single point with density of states (7 atoms, 128 k-points, 1,024-point k-mesh for the density of states, spin-polarised): 27 s on 16 vCPUs (Intel Xeon).", "r²SCAN+rVV10+SOC single point with density of states (7 atoms, 128 k-points, 1,024-point k-mesh for the density of states): 30 s on 16 vCPUs (AMD EPYC).", "Together these used 5.7 vCPU-hours."]}}